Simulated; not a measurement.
{"formula": "Sc3MnIr4", "space_group": "P4/mmm", "property": "orbital make-up of the electronic states", "method": {"name": "r²SCAN, with Löwdin's projections of the states", "program": "our DFT code", "known_error": "In our tests on 61 crystals, our DFT code and VASP agreed within 0.05 eV on a centre and 1 point on a share nine times in ten, but another choice of orbitals often changes a share by 10 to 60% of itself, and typically moves a centre by 0.1 eV, or by 0.3 for an early metal's d and 0.7 for a metal's p."}, "notes": ["Our DFT code projects the states on free atoms' orbitals, made orthogonal by Löwdin's method, and our own script averages over energy, so counts and shares are approximate.", "A shell's centre is the mean energy of the middle 80% of its filled states, over all its element's atoms, and its marks are the means around their 10% and 90% points. Its count includes its share of the bonds, so a formally empty shell has one too.", "Energies are from the Fermi level, and states are counted down to −12 eV, or −17 for Sc 3d. A shell may have gaps between its marks, so its centre is a mean and needn't be a level. Weight in a distant band can pull a mark far out, and the centre too.", "Densities of states are of both spins, and are converged to about 5%, except beside narrow peaks and in dips. Those at the Fermi level are averaged over about 0.1 eV, so beside a steep edge they take in its tail.", "The rest of the states lies in shells that aren't named, such as most elements' outer s, or in no orbital, as between the atoms. Most metals' empty p shells aren't projected on, so their neighbours' counts and shares take in part of that weight.", "The d shell of Sc is wide enough to take in part of the neighbours' states, so its weight in the filled states and at the Fermi level can be too high.", "These states are calculated without spin–orbit coupling, which would split Ir 5d.", "The remaining notes are on the crystal's structure and ground state.", "r²SCAN can give a metal moments that are too large, or that the real one lacks, and can choose the wrong order."], "caution": "The crystal's structure or ground state is in some doubt; see the notes after the results.", "structure": {"cell": {"a": 3.184, "c": 12.593}, "sites": [["Sc", "1a", 0, 0, 0], ["Sc", "2g", 0, 0, 0.2579], ["Mn", "1b", 0, 0, 0.5], ["Ir", "2h", 0.5, 0.5, 0.128], ["Ir", "2h", 0.5, 0.5, 0.3844]], "relaxed_in": "r²SCAN", "starting_structure": "a calculated one from the Alexandria database"}, "values": {"filled_shells": {"Sc 3d": {"electrons_per_atom": 1.9, "centre_eV": -2.82, "lower_mark_eV": -4.8, "upper_mark_eV": -0.8}, "Mn 3d": {"electrons_per_atom": 5.5, "centre_eV": -2.9, "lower_mark_eV": -4.9, "upper_mark_eV": -0.9}, "Ir 5d": {"electrons_per_atom": 8.1, "centre_eV": -2.92, "lower_mark_eV": -4.6, "upper_mark_eV": -1.3}}, "states_at_the_fermi_level_per_eV_per_atom": 0.33, "mean_states_per_eV_per_atom_in_ranges_from_the_fermi_level": {"−1.5 to 0 eV": 0.62, "−0.3 to 0 eV": 0.35, "0 to 0.3 eV": 0.24, "0 to 1.5 eV": 0.49}, "shares_at_the_fermi_level_percent": {"Ir 5d": 48, "Sc 3d": 17, "Mn 3d": 11, "the rest": 23}, "states_at_the_fermi_level_per_eV_per_atom_of_its_element": {"Sc 3d": 0.15, "Mn 3d": 0.29, "Ir 5d": 0.32}}, "ground_state": {"method": "r²SCAN", "program": "our DFT code", "energy_above_hull_meV_per_atom": 36, "magnetic_order": "antiferromagnetic", "kind_of_order_is_decided_in_this_method": false}, "notes_on_the_results": {"notes": ["Within 1.5 eV of the Fermi level the density of states, per eV and atom and averaged over about 0.1 eV, is highest (1.04) at the lower end of that range. Within 1.5 eV of the Fermi level it is lowest (0.18) at +0.30 eV.", "The remaining notes are on the crystal's structure and ground state.", "The magnetic order is undecided, since the lowest states are too close to rank with confidence.", "A non-collinear magnetic order, of which none was calculated, is likely to be lower."]}, "run_times": {"this_property": ["Our DFT code, r²SCAN single point with density of states (32 atoms, 96 k-points, 720-point k-mesh for the density of states, spin-polarised): 2.6 min on 16 vCPUs (AMD EPYC)."]}}